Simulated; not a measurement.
{"formula": "Ni3Cu2", "space_group": "R-3m", "property": "electric field gradients and quadrupole couplings", "method": {"name": "r²SCAN", "program": "our DFT code", "known_error": "In our tests on 74 crystals, none a known magnet or with a U, 83 quadrupole couplings lay typically 10% from the measured ones, but small ones can be far off, and in four salts with nearly degenerate d orbitals Fe's Mössbauer splittings were mostly 1.6 to 3 times too large."}, "notes": ["The gradients are for atoms at rest. Vzz is the tensor's principal value of largest size. A coupling is the size of eQVzz/h, for the isotope's tabulated quadrupole moment Q (Stone, IAEA, INDC(NDS)-0833, 2021). A site's number counts its element's sites in the structure's order.", "The gradients are those of the magnetic state, whose order, uneven filling of the orbitals or slight distortion can give a site a gradient or an asymmetry that the structure's symmetry forbids. Where it makes a site's atoms differ, the largest is given. An NQR line leaves out the hyperfine field of that order, which would split it.", "The remaining notes are on the crystal's structure and ground state.", "r²SCAN can give a metal moments that are too large, or that the real one lacks, and can choose the wrong order."], "caution": "Some of these results are doubtful; see the notes after them.", "values": {"sites": {"Ni1": {"Vzz_1e21_V_per_m2": -3.46, "asymmetry": 0.0, "isotope": "61Ni", "quadrupole_coupling_size_MHz": 13.5, "highest_NQR_line_MHz": 6.77}, "Ni2": {"Vzz_1e21_V_per_m2": -1.62, "asymmetry": 0.0, "isotope": "61Ni", "quadrupole_coupling_size_MHz": 6.36, "highest_NQR_line_MHz": 3.18}, "Cu": {"Vzz_1e21_V_per_m2": -0.49, "asymmetry": 0.0, "Vzz_axis": "along c", "isotope": "63Cu", "quadrupole_coupling_size_MHz": 2.6, "highest_NQR_line_MHz": 1.3}}}, "structure": {"cell": {"a": 2.477, "c": 30.571}, "sites": [["Ni", "3a", 0, 0, 0], ["Ni", "6c", 0, 0, 0.199], ["Cu", "6c", 0, 0, 0.4002]], "relaxed_in": "r²SCAN", "starting_structure": "a calculated one from the Alexandria database"}, "ground_state": {"method": "r²SCAN", "program": "our DFT code", "energy_above_hull_meV_per_atom": 39, "magnetic_order": "ferromagnetic", "kind_of_order_is_decided_in_this_method": false}, "notes_on_the_results": {"notes": ["By Löwdin's projections, Cu's d orbitals hold 9.77 electrons, and dxy + dx²−y² − (dxz + dyz)/2 − dz² is +0.02, with z along the axis of Vzz. These counts move charge from anions to cations, so they compare only between sites with like neighbours, and to about 0.03 electron. A positive imbalance makes Vzz more positive, but uneven p orbitals, which aren't counted, often outweigh it.", "The gradient at Ni1 and Ni2 is less sure than the known error says. In our repeats of gradients over 0.3 × 10²¹ V/m² that passed our other checks, our DFT code's and VASP's sizes differed by over a quarter at 17 of 48 sites of Ni and 12 of 44 of Ir, against 4% of all others.", "At Ni1 and Ni2, a coarser mesh of k-points may change the gradient by up to a quarter, or by 0.04 × 10²¹ V/m² where it is small.", "The remaining notes are on the crystal's structure and ground state.", "Another structure of this formula, one from Alexandria in space group R-3m too but with its atoms arranged differently, lies 19 meV per atom below the crystal.", "The magnetic order is undecided, since the lowest states are too close to rank with confidence."]}, "run_times": {"this_property": ["Our DFT code, r²SCAN single point with electric field gradients, 2 runs (5 atoms, spin-polarised): 72 s (4,563 k-points) and 89 s (8,575 k-points) on 16 vCPUs (AMD EPYC).", "Our DFT code, r²SCAN single point (5 atoms, 1,600 k-points, spin-polarised): 79 s on 4 vCPUs (AMD EPYC).", "Together these used 48 vCPU-minutes."]}}